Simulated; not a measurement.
{"formula": "NiFe2O4", "space_group": "Imma", "property": "relaxed structure and ground state", "method": {"name": "optB86b-vdW", "program": "VASP 6.6.1", "in_general": "The crystal is relaxed with density functional theory in VASP, a plane-wave PAW code, using optB86b-vdW, a nonlocal van der Waals functional, with spin. DFT starts from a learned potential's guess (PET-MAD or PET-OMat) where that lies near the starting structure, and from the starting structure too where the guess goes far. A few collinear magnetic orders are tried wherever a moment survives, and the relaxation keeps the starting symmetry unless such an order lowers it. All this is at 0 K, for perfectly ordered crystals, without zero-point energy, spin–orbit coupling or a Hubbard U. VASP gives the energies, forces and stresses, and our own optimiser moves the atoms and the cell, with the stress corrected for the finite cutoff.", "caveats": ["This functional's exchange is a GGA's, which makes a magnetic insulator's gap far too narrow, or closes it. In our test rev-vdW-DF2 gave NiCl₂ 1.0 eV, where HSE06 gave 4.2.", "The ground state's runs didn't search the filling of the open d or f shell, so a state of lower energy, perhaps with a gap, may have been missed.", "The real crystal is a cubic inverse spinel, with Ni and Fe mixed on the octahedral sites. This is an ordered model of it, in Imma, whose a and b axes lie at 45° to the cube's."]}, "notes": ["This functional's exchange is a GGA's, which makes a magnetic insulator's gap far too narrow, or closes it. In our test rev-vdW-DF2 gave NiCl₂ 1.0 eV, where HSE06 gave 4.2."], "structure": {"cell": {"a": 5.841, "b": 5.89, "c": 8.227}, "sites": [["Ni", "4a", 0, 0, 0], ["Fe", "4c", 0.25, 0.25, 0.25], ["Fe", "4e", 0, 0.25, 0.6242], ["O", "8h", 0, 0.011, 0.2478], ["O", "8i", 0.2396, 0.25, 0.007]], "relaxed_in": "optB86b-vdW", "starting_structure": "a calculated one from the Materials Project", "before_relaxation": {"space_group": "Imma", "cell": {"a": 5.878, "b": 5.881, "c": 8.26}, "sites": [["Ni", "4a", 0, 0, 0], ["Fe", "4c", 0.25, 0.25, 0.25], ["Fe", "4e", 0, 0.25, 0.6225], ["O", "8h", 0, 0.0135, 0.2477], ["O", "8i", 0.2404, 0.25, 0.0084]]}}, "values": {"volume_Å3_per_atom": 10.11, "density_g_per_cm3": 5.5, "band_gap_eV": 0.0, "magnetic_order": "ferrimagnetic", "net_spin_moment_μB_per_formula_unit": 1.95, "largest_atomic_spin_moment_μB": 3.49}, "notes_on_the_results": {"notes": ["Relaxed NiFe₂O₄: space group Imma, 14 atoms in the primitive cell, 10.11 Å³ per atom, 5.50 g/cm³", "Neighbours: Ni has 6 O (4 at 2.03 and 2 at 2.04 Å) [NiO₆ octahedron]. Fe1 has 6 O (2 at 2.00 and 4 at 2.03 Å) [FeO₆ octahedron]. Fe2 has 4 O at 1.86 Å [FeO₄ tetrahedron]. O1 has 3 Fe (1 at 1.86 and 2 at 2.03 Å) and 1 Ni at 2.04 Å. O2 has 2 Fe at 1.86 and 2.00 Å and 2 Ni at 2.03 Å. The shortest Fe–Fe distance is 2.92 Å, Ni–Fe 2.92 Å and Ni–Ni 2.95 Å.", "Elemental Fe couldn't be calculated in optB86b-vdW, so there is no formation energy.", "Magnetism: ferrimagnetic, with a net moment of 1.95 μB per formula unit (μ₀M = 0.322 T). Spins are parallel out to 2.95 Å, and opposed in all of the Fe1–Fe2 pairs at 3.41 Å and in all of the Fe2–Ni pairs at 3.43 Å. The moments within atomic spheres, whose radii are about 0.4 of each atom's shortest bond and so grow with it, are Ni 1.36, Fe1 3.49, Fe2 −3.12, O1 0.10, O2 0.07 μB.", "This is the lowest state found from 31 collinear starts. On one structure close to the final one, rougher runs with fewer k-points give the states these energies in meV per Ni or Fe atom, by the share of pairs that are opposed: this order (none of Fe1–Fe1 at 2.92 Å, none of Fe1–Ni at 2.92 Å and all of Fe1–Fe2 at 3.41 Å), −405; none of Fe1–Fe1 at 2.92 Å, all of Fe1–Ni at 2.92 Å and all of Fe1–Fe2 at 3.41 Å, −256; none of Fe1–Fe1 at 2.92 Å, half of Fe1–Ni at 2.92 Å and none of Fe1–Fe2 at 3.41 Å, −245; all of Fe1–Fe1 at 2.92 Å, half of Fe1–Ni at 2.92 Å and half of Fe1–Fe2 at 3.41 Å, −209; Fe opposed to Ni (none of Fe1–Fe1 at 2.92 Å, all of Fe1–Ni at 2.92 Å and none of Fe1–Fe2 at 3.41 Å) (1.3 to 3.1 μB on Fe), −207; parallel (1.0 to 3.2 μB on Fe), 0. With each relaxed and with the full k-points, this state lies 82 meV per Ni or Fe atom below the state that parallel spins led to. Some spins of a parallel start turned over by themselves, so there is no relaxed parallel state to compare with. The list leaves out further states, from −172 up.", "Band gap (optB86b-vdW): none, as the valence and conduction bands overlap, by at least 0.25 eV. The density of states at the Fermi level, averaged over about 0.1 eV, is 0.11 per eV per atom. Its spin polarisation is 8%, in favour of the majority spin. It isn't a half-metal: the minority spin has a gap of 0.06 eV, but the Fermi level lies 0.13 eV above it."]}, "run_times": {"this_calculation": ["VASP, optB86b-vdW single point, 30 runs (14 atoms): from 2.2 min (5×5×5 k-mesh, light settings) to 80 min (5×5×5 k-mesh, spin-polarised, light settings) on 16 vCPUs, summing to 9.0 h.", "VASP, optB86b-vdW single point, 6 runs (28 atoms, 64 k-points, spin-polarised, light settings): 6.3 min to 1.9 h each on 32 vCPUs, summing to 5.4 h.", "The learned potential PET-OMat, finite-difference Hessian to precondition DFT's relaxation, 4 runs (14 atoms): 8 to 12 s each on 4 vCPUs, summing to 39 s.", "VASP, optB86b-vdW relaxation, 4 runs (14 atoms, spin-polarised): from 24 min (144 k-points, 8 steps) to 82 min (5×5×5 k-mesh, 10 steps) on 16 vCPUs (Intel Xeon), summing to 3.6 h.", "VASP, optB86b-vdW single point with band energies (14 atoms, 7×7×7 k-mesh, bands at 588 k-points, spin-polarised): 33 min on 16 vCPUs (AMD EPYC).", "Together these used 382 vCPU-hours."]}}